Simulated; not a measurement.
{"formula": "Mo2Rh3Pt3", "space_group": "P-6m2", "property": "electric field gradients and quadrupole couplings", "method": {"name": "r²SCAN", "program": "dft", "known_error": "These runs use's own PAW data, which differ from the ground state's."}, "notes": ["The gradients are for atoms at rest. Vzz is the tensor's principal value of largest size. A coupling is the size of eQVzz/h, for the isotope's tabulated quadrupole moment Q (Stone, IAEA, INDC(NDS)-0833, 2021). A site's number counts its element's sites in the structure's order.", "Spin–orbit coupling is left out, which can move the gradients at and beside Pt. In our tests it moved some heavy elements' by next to nothing, and Bi's in Bi₂Se₃ by over half.", "We haven't compared a gradient at Pt with measurement, so the known error doesn't cover it."], "caution": "Some of these results are doubtful; see the notes after them.", "values": {"sites": {"Mo1": {"Vzz_1e21_V_per_m2": -3.91, "asymmetry": 0.0, "isotope": "95Mo", "quadrupole_coupling_size_MHz": 2.08, "highest_NQR_line_MHz": 0.625}, "Mo2": {"Vzz_1e21_V_per_m2": -2.53, "asymmetry": 0.0, "isotope": "95Mo", "quadrupole_coupling_size_MHz": 1.34, "highest_NQR_line_MHz": 0.403}, "Rh": {"Vzz_1e21_V_per_m2": 0.94, "asymmetry": 0.9}, "Pt": {"Vzz_1e21_V_per_m2": -4.04, "asymmetry": 0.59, "Vzz_axis": "along c"}}}, "structure": {"cell": {"a": 5.512, "c": 4.448}, "sites": [["Mo", "1a", 0, 0, 0], ["Mo", "1d", "1/3", "2/3", 0.5], ["Rh", "3j", 0.4966, 0.5034, 0], ["Pt", "3k", 0.8346, 0.1654, 0.5]], "relaxed_in": "r²SCAN", "starting_structure": "a calculated one from the Open Quantum Materials Database"}, "ground_state": {"method": "r²SCAN", "program": "dft", "energy_above_hull_meV_per_atom": 61, "magnetic_order": "none"}, "notes_on_the_results": {"notes": ["By Löwdin's projections in the DFT code, Pt's d orbitals hold 8.85 electrons, and dxy + dx²−y² − (dxz + dyz)/2 − dz² is +0.01, with z along the axis of Vzz. These counts move charge from anions to cations, so they compare only between sites with like neighbours, and to about 0.03 electron. A positive imbalance makes Vzz more positive, but uneven p orbitals, which aren't counted, often outweigh it.", "The gradient at Pt is what is left of large parts that cancel.", "At Mo1, Mo2 and Rh, a coarser mesh of k-points may change the gradient by up to a quarter, or by 0.04 × 10²¹ V/m² where it is small.", "Where the asymmetry is near 1, Vzz's sign and axis say little."]}, "run_times": {"this_property": ["r²SCAN single point with electric field gradients (8 atoms, 4,050 k-points): 70 s on 4 vCPUs (Intel Xeon).", "r²SCAN single point with electric field gradients on a coarser k-mesh as a check (8 atoms, 2,016 k-points): 98 s on 4 vCPUs (Intel Xeon).", "r²SCAN single point (8 atoms, 891 k-points): 58 s on 4 vCPUs (Intel Xeon).", "Together these used 15 vCPU-minutes."]}}